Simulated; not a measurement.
{"material": "amorphous Ge₂₀Si₁₆Sb₇Se₅₇", "family": "infrared chalcogenide glasses", "design": {"base": "Se", "second": "Sb", "second_percent": 7, "third": "Si", "third_percent": 16, "fourth": "Ge", "fourth_percent": 20}, "nominal_atomic_percent": {"Ge": 20.0, "Sb": 7.0, "Se": 57.0, "Si": 16.0}, "method": "One cell of this glass, which learned potentials quenched from the melt and DFT then relaxed. One cell's values scatter about the glass's. The melts were cooled under a load, which was chosen to bring six trial glasses near their measured densities. So fast a quench leaves more disorder than a real glass has, and the composition may really crystallise or unmix. VASP then calculated the cells in r²SCAN+rVV10 at one k-point, without spin. A cell counts as relaxed if no force is over 0.15 eV/Å. A learned potential proposes how the ions follow a strain or a field, and directions in which it slides are pinned. That can leave one cell's modulus a fifth too high. The moduli are Voigt's averages, an upper bound. Neighbours are counted within 0.4 Å of the sum of their covalent radii but not across four-membered rings, and their means are over the atoms. The mean bond length averages each kind of bond's median. The formation energy is from the elements' crystals and molecules, whose runs had their own cutoff and k-meshes, with no correction. The electrons' responses are plain r²SCAN's. The spectrum is of independent electrons on a finer mesh, with the empty bands raised by HSE06's shift. Tauc's line is fitted where α is 100,000 to 400,000 per cm. The index is at 1550 nm, from that spectrum alone. The index leaves out the defects' absorption, below the Tauc gap or under 0.25 eV in r²SCAN. A nearly gapless cell's index can be a fifth from the others'.", "check_against_measurements": {"summary": "Against measurements on chalcogenide films and glasses, this method's mean error, and its root-mean-square error in a change, were: density 3% low and 4% (32 cases, and 1 with no value); Young's modulus 14% low and 20% (32 cases); index 7% high and 11% (18 cases); dielectric constant κ 4% high and 24% (8 cases, and 2 with no value); Tauc gap 22% low and 29% (27 cases). Over amorphous materials of all sorts, they were 1% high and 2% for 50 bond lengths, and 1% high and 13% for 53 coordination numbers. Between like materials the Tauc gap did no better than predicting no change. There were too few cases to judge dielectric constant κ. No formation energy or thermal conductivity was compared.", "properties": {"density": {"bar": "met", "least_change_taken_as_resolved": "10%"}, "Young's modulus": {"bar": "missed, with an error in a change of 20%, against a bar of 13% and 44% for predicting no change", "least_change_taken_as_resolved": "22%"}, "refractive index": {"bar": "missed, with an error in a change of 11%, against a bar of 3.5% and 22% for predicting no change", "least_change_taken_as_resolved": "13%"}, "mean bond length": {"bar": "missed, with an error in a change of 2.7% among films, against a bar of 2% and 22% for predicting no change", "least_change_taken_as_resolved": "4%"}, "mean coordination number": {"bar": "missed, with an error in a change of 13% (15% among films), against a bar of 10% and 69% for predicting no change", "least_change_taken_as_resolved": "17%"}}, "failed": {"Tauc gap, between like materials": "an error in a change of 29%, against a bar of 9% and 24% for predicting no change"}}, "atoms_in_the_cell": {"Ge": 20, "Sb": 8, "Se": 58, "Si": 16}, "density_g_per_cm3": 4.275, "youngs_modulus_gpa": 23.023, "mean_coordination": 2.784, "mean_bond_length_angstrom": 2.436, "formation_energy_ev_per_atom": -0.254, "bulk_modulus_gpa": 16.964, "shear_modulus_gpa": 9.037, "failures": [], "structure_from_the_learned_potential": {"cubic_cell_side_angstrom": 14.209, "positions_angstrom": {"Ge": [[11.939, 11.837, 9.309], [10.39, 7.871, 9.208], [13.891, 5.008, 8.97], [4.777, 8.946, 3.957], [7.801, 8.261, 5.514], [3.745, 13.244, 13.496], [7.467, 11.418, 3.714], [10.66, 0.164, 7.375], [11.694, 3.923, 8.195], [8.325, 9.956, 7.157], [0.517, 3.932, 11.129], [10.361, 13.082, 10.836], [6.702, 3.038, 12.191], [13.427, 1.356, 2.669], [11.949, 8.266, 3.356], [2.828, 10.643, 7.167], [3.113, 7.844, 1.42], [9.061, 3.622, 8.382], [9.244, 0.987, 13.881], [9.678, 0.549, 2.319]], "Sb": [[2.136, 3.793, 1.916], [2.711, 4.774, 12.481], [11.49, 7.946, 6.05], [1.232, 6.033, 0.329], [4.188, 7.082, 11.469], [6.828, 12.157, 7.041], [2.326, 13.117, 6.042], [10.567, 1.45, 11.509]], "Se": [[2.581, 8.961, 5.356], [3.992, 6.359, 8.925], [11.905, 0.446, 5.233], [1.328, 0.28, 3.472], [12.115, 1.674, 8.732], [10.594, 10.324, 6.598], [7.099, 4.857, 7.61], [13.532, 7.181, 9.933], [8.706, 3.48, 13.9], [13.695, 12.199, 11.044], [4.517, 2.709, 9.475], [10.386, 2.925, 2.901], [7.234, 1.423, 2.708], [9.072, 8.625, 13.726], [8.96, 1.978, 6.46], [7.0, 0.145, 13.327], [0.483, 4.135, 3.938], [10.336, 12.151, 13.084], [3.134, 12.556, 10.272], [8.359, 2.048, 10.178], [6.664, 5.305, 11.202], [0.216, 2.438, 0.484], [0.121, 7.719, 3.396], [9.384, 6.52, 5.672], [5.639, 7.476, 5.75], [11.249, 9.725, 10.633], [2.461, 9.1, 11.49], [8.181, 9.19, 3.36], [0.753, 6.011, 7.038], [1.268, 13.152, 13.77], [11.94, 4.212, 5.828], [0.589, 13.621, 7.905], [13.808, 11.34, 4.848], [7.426, 5.23, 2.793], [5.343, 11.382, 4.836], [5.406, 7.54, 0.357], [0.33, 1.532, 11.175], [7.69, 12.105, 1.491], [0.919, 9.981, 8.406], [11.704, 10.082, 1.811], [5.796, 10.38, 11.937], [3.764, 6.06, 3.14], [3.932, 4.056, 5.84], [4.745, 9.841, 8.405], [4.393, 0.365, 6.826], [3.588, 1.456, 12.874], [10.944, 6.58, 1.957], [4.248, 13.728, 1.774], [1.633, 10.974, 2.068], [1.253, 2.426, 7.321], [8.528, 12.949, 5.167], [12.845, 8.109, 13.217], [12.692, 4.375, 12.337], [12.662, 13.341, 1.747], [5.192, 3.768, 0.501], [8.049, 12.666, 9.931], [7.882, 8.77, 9.24], [10.056, 6.297, 11.067]], "Si": [[1.035, 12.012, 9.451], [12.229, 6.484, 11.681], [9.587, 10.216, 12.193], [11.134, 8.309, 0.5], [5.473, 5.756, 1.691], [1.4, 1.095, 13.181], [3.976, 10.452, 10.503], [6.36, 13.959, 1.262], [3.544, 2.4, 7.393], [0.216, 12.601, 2.936], [7.756, 10.576, 10.777], [5.551, 4.769, 9.291], [7.237, 3.41, 1.46], [0.936, 9.772, 3.857], [1.631, 4.198, 5.925], [10.808, 2.392, 5.054]]}}, "structure_relaxed_by_dft": {"cubic_cell_side_angstrom": 14.254, "positions_angstrom": {"Ge": [[11.978, 11.955, 9.341], [10.494, 7.991, 9.211], [13.928, 5.019, 9.043], [4.769, 8.721, 3.953], [7.863, 8.338, 5.513], [3.815, 13.182, 13.628], [7.368, 11.519, 3.766], [10.598, 0.161, 7.439], [11.728, 3.888, 8.294], [8.285, 10.068, 7.143], [0.504, 3.882, 11.184], [10.412, 13.147, 10.925], [6.633, 3.068, 12.303], [13.432, 1.349, 2.761], [11.964, 8.453, 3.326], [2.904, 10.535, 7.186], [2.966, 7.891, 1.161], [9.161, 3.662, 8.482], [9.238, 1.095, 13.978], [9.659, 0.626, 2.338]], "Sb": [[2.223, 3.61, 2.077], [2.738, 4.722, 12.486], [11.578, 8.223, 6.056], [1.297, 5.814, 0.39], [4.125, 7.043, 11.445], [6.666, 12.212, 7.071], [2.332, 13.02, 5.943], [10.64, 1.493, 11.586]], "Se": [[2.558, 8.819, 5.384], [3.843, 6.014, 8.954], [11.879, 0.444, 5.295], [1.247, 0.26, 3.723], [12.144, 1.62, 8.829], [10.557, 10.542, 6.643], [7.369, 5.14, 7.814], [13.612, 7.183, 10.024], [8.643, 3.576, 13.951], [13.803, 12.3, 10.985], [5.024, 2.468, 9.138], [10.407, 2.989, 2.968], [7.258, 1.513, 2.736], [9.091, 8.634, 13.686], [8.962, 2.032, 6.554], [7.023, 0.2, 13.417], [0.501, 4.178, 3.995], [10.333, 12.196, 13.162], [3.213, 12.52, 10.161], [8.423, 2.115, 10.25], [6.617, 5.319, 11.299], [0.385, 2.365, 0.545], [0.059, 7.768, 3.27], [9.556, 6.678, 5.686], [5.774, 7.354, 5.753], [11.377, 9.809, 10.691], [2.485, 9.158, 11.601], [8.24, 9.342, 3.382], [0.665, 6.009, 7.051], [1.324, 13.103, 13.793], [11.979, 4.191, 5.923], [0.668, 13.636, 7.823], [13.811, 11.257, 4.889], [7.342, 5.328, 2.799], [5.283, 11.326, 4.928], [5.391, 7.618, 0.254], [0.261, 1.477, 11.293], [7.56, 12.205, 1.528], [0.91, 9.954, 8.404], [11.705, 10.184, 1.687], [5.864, 10.393, 11.933], [3.707, 6.312, 3.078], [3.937, 4.118, 5.768], [4.772, 9.595, 8.469], [4.374, 0.388, 6.395], [3.659, 1.309, 12.771], [10.876, 6.714, 2.044], [4.192, 14.012, 1.837], [1.726, 11.051, 2.191], [1.391, 2.485, 7.468], [8.322, 13.139, 5.213], [12.859, 8.046, 13.288], [12.716, 4.359, 12.379], [12.772, 13.367, 1.798], [5.124, 3.807, 0.525], [8.121, 12.746, 9.975], [7.987, 8.857, 9.247], [10.096, 6.321, 11.002]], "Si": [[1.087, 12.01, 9.373], [12.244, 6.466, 11.715], [9.655, 10.264, 12.208], [11.12, 8.344, 0.475], [5.426, 5.877, 1.632], [1.488, 0.997, 13.207], [4.031, 10.405, 10.5], [6.311, 14.114, 1.317], [3.669, 2.383, 7.261], [0.214, 12.592, 3.046], [7.821, 10.641, 10.792], [5.651, 4.706, 9.305], [7.188, 3.498, 1.48], [0.967, 9.741, 3.894], [1.637, 4.213, 5.987], [10.809, 2.415, 5.125]]}}, "run_times": ["melt and quench on a learned NEP in LAMMPS, and an anneal on PET-MAD-S 1.6, 6 runs (98 to 102 atoms): 782 to 942 s each on 4 vCPUs (AMD EPYC, Intel Xeon).", "r²SCAN+rVV10 relaxation in VASP, 6 runs (98 to 102 atoms): 578 to 3,974 s each on 16 vCPUs (AMD EPYC).", "r²SCAN response to a field in VASP, 3 runs (98 to 102 atoms): 1,705 to 3,744 s each on 16 vCPUs (AMD EPYC).", "r²SCAN+rVV10 force constants in VASP, 3 runs (98 to 102 atoms): 400 to 627 s each on 16 vCPUs (AMD EPYC, Intel Xeon).", "r²SCAN+rVV10 elastic constants in VASP, 6 runs (98 to 102 atoms): 632 to 1,407 s each on 16 vCPUs (AMD EPYC, Intel Xeon).", "HSE06 levels in VASP, 4 runs (98 to 102 atoms): 163 to 560 s each on 16 vCPUs (AMD EPYC, Intel Xeon).", "r²SCAN optical spectrum in VASP, 4 runs (98 to 102 atoms): 405 to 842 s each on 16 vCPUs (AMD EPYC, Intel Xeon).", "r²SCAN response to a field in VASP, with no result: 181 s on 16 vCPUs (AMD EPYC)."]}